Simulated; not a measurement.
{"formula": "Ni3In", "space_group": "P6_3/mmc", "property": "dilute substitutional solute", "of": {"solute": "Si"}, "method": {"name": "r²SCAN supercell, relaxed in a fixed cell and corrected for its strain", "program": "dft", "known_error": "In pure non-magnetic metals, plain r²SCAN missed 22 measured heats of solution by 0.13 eV on average and up to 0.5, 32 changes of volume by 0.6 Å³ and up to 3.8, with transition metals' the worst, and 18 bindings with a vacancy by 0.07 eV and up to 0.2, and all three heats at saturation were 0.3 to 0.7 eV too high; no compound was checked; no magnet was checked in this functional."}, "notes": ["One atom of Si took the place of one of In or Ni in an antiferromagnetic supercell of 64 atoms that repeats every 9.9 Å, and the atoms were relaxed in the fixed cell. Each of three unlike sites was calculated."], "caution": "The crystal's structure or ground state is in some doubt; see the notes after the results.", "values": {"replaces": "In", "heat_of_solution_from_its_element_eV": -1.39, "chemical_potential_of_the_replaced_atom_for_that_heat_from_its_element_eV": -0.44, "heat_of_solution_at_saturation_eV": 0.35, "change_of_volume_Å3_per_solute_atom": -8.9}, "structure": {"cell": {"a": 5.298, "c": 4.175}, "sites": [["Ni", "6h", 0.844, 0.688, 0.25], ["In", "2c", "1/3", "2/3", 0.25]], "relaxed_in": "r²SCAN", "starting_structure": "a calculated one from the Materials Project"}, "ground_state": {"method": "r²SCAN", "program": "dft", "energy_above_hull_meV_per_atom": 51, "magnetic_order": "antiferromagnetic"}, "notes_on_the_results": {"notes": ["Its heat of solution on In is −1.39 eV, counted from Si (space group Fd-3m), so dissolving it gives off heat. By these energies the host lies above a mixture of other phases, and so can't grow in equilibrium. The conditions that those would set stand in for its growth, with a chemical potential, counted from the element at 0 K, of −0.44 eV for In. The heat would be −0.80 eV on Ni and −0.79 eV on Ni. At saturation the heat on In is 0.35 eV, with chemical potentials, counted from the elements at 0 K, of −1.75 eV for Si and −0.44 eV for In, in equilibrium with elemental Ni, solid NiIn from the Materials Project and solid Ni₃Si from the Materials Project. The higher the heat at saturation, the less dissolves. The host lies 51 meV per atom above its competing phases of other formulas, and is taken as level with them for the chemical potentials, which is a convention: setting them by the host and some of those phases could move a heat by many times that much.", "With the Si on In, relaxing moves the nearest atoms: 12 Ni by 0.12 Å inwards on average. The Si stays on the site, and as nearest neighbours has 12 Ni at 2.50 to 2.55 Å. By the cell's stress and the host's bulk modulus, each atom of Si would shrink the crystal by 8.9 Å³, or 70% of a mean atom's volume. For the fixed cell's strain, 0.03 eV has been taken off its energy there. For a large misfit, larger cells changed the heats by up to 0.2 eV in our three tests, and may change them by more. The Si itself has next to no moment. The cell has a net moment of 0.31 μB.", "On Ni the Si would change the volume by +2.8 Å³, ends 0.61 Å off the site, and has 6 Ni at 2.20 to 2.36 Å. On Ni it would change the volume by +3.0 Å³, ends 0.64 Å off the site, and has 6 Ni at 2.19 to 2.36 Å.", "No site between the atoms was calculated. Each cell was relaxed again after the Si had been pushed 0.3 Å off its place, so that no symmetry could hold it. That gained no more than 0.02 eV. A lower form may still have been missed. Zero-point motion and the entropy of vibrations are left out.", "The remaining notes are on the crystal's structure and ground state.", "DFT often gives a metal weak moments that the real one lacks, so this one's may not be real.", "In its magnetic order, a distortion strains the crystal by up to 0.3%, which is averaged out in the structure that is given."]}, "run_times": {"this_property": ["Choice of a supercell: 2 s on 16 vCPUs (AMD EPYC).", "r²SCAN single point, 6 runs (spin-polarised): from 21 s (16 atoms, 768 k-points) to 8.4 min (64 atoms, 192 k-points) on 16 vCPUs, summing to 20 min.", "r²SCAN relaxation in a fixed cell, 9 runs (64 atoms, 3×3×3 k-mesh, spin-polarised): from 77 s (6 steps) to 5.8 min (5 steps) on 16 vCPUs, summing to 27 min.", "Together these used 13 vCPU-hours.", "Its runs, timed or not, include those on the perfect crystal, but not any shared ones behind its elements' energies and its competing phases."]}}